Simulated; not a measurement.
{"formula": "Ca2AgZn2", "space_group": "C2/c", "property": "Bader charges", "method": {"name": "r²SCAN, with Bader's analysis of the density", "program": "our DFT code", "known_error": "In our tests on over 100 crystals, our DFT code's and VASP's mean charges of an element differed by 0.01 e in the median, and by about 0.3 e at most, in perchlorates, where our DFT code's match a calculation with all the electrons."}, "notes": ["A Bader charge is not an oxidation state: in a salt it's usually smaller, and in an alloy it also counts how the atoms share the space.", "Our own script averages the atoms' charges, and gives any maximum of the density on a bond between two like atoms of a non-metal or metalloid to those atoms.", "Electrons between the atoms, as in an electride, count as an atom's unless the density has a maximum there."], "structure": {"cell": {"a": 9.848, "b": 5.841, "c": 8.211, "beta": 102.74}, "sites": [["Ca", "8f", 0.1489, 0.1331, 0.15], ["Ag", "4e", 0, 0.6372, 0.25], ["Zn", "8f", 0.1352, 0.3644, 0.5014]], "relaxed_in": "r²SCAN", "starting_structure": "a calculated one from the Alexandria database"}, "values": {"mean_charges_e": {"Ca": 1.33, "Ag": -1.16, "Zn": -0.75}, "mean_basin_volumes_Å3": {"Ca": 15.7, "Ag": 31.9, "Zn": 25.9}}, "ground_state": {"method": "r²SCAN", "program": "our DFT code", "energy_above_hull_meV_per_atom": 45, "magnetic_order": "none"}, "run_times": {"this_property": ["Our DFT code, r²SCAN single point with Bader charges (10 atoms, 405 k-points): 18 s on 16 vCPUs (AMD EPYC)."]}}